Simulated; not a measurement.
{"formula": "Mg3Nb2O8", "space_group": "C2/m", "property": "band gap under pressure", "method": {"name": "r²SCAN, from cells of slightly less and more volume with the shape and atoms relaxed, at 0 K", "program": "dft", "known_error": "In our tests of r²SCAN on nine mostly stiff crystals without moments, the gap's dE/d ln V was on average 1.0 eV from the measured one and its dE/dP 7 meV per GPa, though a soft crystal's error per GPa can be many times that."}, "notes": ["The remaining notes are on the crystal's structure and ground state.", "In a wide-gap oxide of Ti, V, Nb, Ta, Mo or W, the gap in r²SCAN is typically 0 to 15% below the measured edge of absorption, by our tests."], "caution": "Some of these results are doubtful; see the notes after them.", "values": {"gap_slope_with_pressure_meV_per_GPa": -11.3, "gap_slope_with_log_volume_eV": 1.3, "least_direct_gap_slope_with_log_volume_eV": 0.16, "hydrostatic_bulk_modulus_GPa": 115}, "structure": {"cell": {"a": 10.475, "b": 6.077, "c": 5.173, "beta": 111.57}, "sites": [["Mg", "2a", 0, 0, 0], ["Mg", "4h", 0, 0.2569, 0.5], ["Nb", "4i", 0.3113, 0, 0.8488], ["O", "4i", 0.1157, 0, 0.7447], ["O", "4i", 0.3834, 0, 0.2315], ["O", "8j", 0.1182, 0.2521, 0.2545]], "relaxed_in": "r²SCAN", "starting_structure": "a calculated one from the Alexandria database"}, "ground_state": {"method": "r²SCAN", "program": "dft", "energy_above_hull_meV_per_atom": 47, "band_gap_eV": 4.82, "magnetic_order": "none"}, "notes_on_the_results": {"notes": ["With 2% less and more volume (steps of 0.02 in ln V), and the shape and atoms relaxed, the pressure changes by +2.38 and −2.23 GPa, which is a bulk modulus of 115 GPa. Each 1% of volume changes a by 0.15%, b by 0.37% and c by 0.40%, and the angles too.", "The r²SCAN gap changes by −27 meV when squeezed and by +25 meV when stretched, so dE/d ln V is 1.30 eV and dE/dP is −11.3 meV per GPa.", "The least direct gap changes by −4 meV when squeezed and by +2 meV when stretched, so its dE/d ln V is 0.16 eV and its dE/dP is −1.4 meV per GPa.", "A slope of under 1 eV in the volume is within the method's error, so even its sign is unsure."]}, "run_times": {"this_property": ["r²SCAN relaxation in a fixed cell, 9 runs (13 atoms, 252 k-points): from 10 s (2 steps) to 18 s (5 steps) on 16 vCPUs (AMD EPYC), summing to 2.0 min.", "r²SCAN single point with band energies, 3 runs (13 atoms, 64 k-points): from 10 s (bands at 80 k-points) to 11 s (bands at 79 k-points) on 4 vCPUs (AMD EPYC), summing to 32 s.", "Together these used 35 vCPU-minutes."]}}